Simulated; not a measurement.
{"formula": "HoSe2", "space_group": "P4/nmm", "property": "optical response and colour of a metal", "method": {"name": "r²SCAN", "program": "our DFT code", "known_error": "In our tests on 21 metals, its reflectance near 633 nm missed the measured one by 4 percentage points in the median, but by 19 to 28 in copper, TiN and AuAl₂, and in an earlier test by 38 in VN."}, "notes": ["The spectrum is that of independent particles, without local fields or spin–orbit coupling. The free electrons' damping isn't calculated, but taken as 0.1 eV. The transitions between bands are smeared by 0.1 eV, and their lifetimes, which would smooth peaks and dips, are left out.", "The 4f electrons of Ho are held in the core, so every transition from or to them is missing.", "The lowest plasmon is taken as the first energy at which ε₁ rises through zero with an ε₂ under 2, or under 5 if that zero is sharp. The strongest peak of energy loss can lie far higher. Over 8 eV ε₁ often grazes zero, so the plasmon can be many eV wide, and another zero could have counted. Its energy hasn't been tested against measurement.", "The remaining notes are on the crystal's structure and ground state.", "A real form can lie above another if it is made at high pressure or temperature. DFT can also misrank two forms, as r²SCAN puts rutile above anatase, and hcp Co above bcc.", "Ho is calculated as trivalent, with its 4f electrons held in the core, so their moment and levels are left out. Its PAW file is pslibrary's, regenerated with an added f projector that was set by agreement with VASP."], "values": {"unscreened_plasma_energy_of_free_electrons_eV": 5.48, "least_unscreened_plasma_energy_over_polarisations_eV": 0.25, "polarisation_of_plasmon_and_onset": "across c", "lowest_plasmon_eV": 18.27, "interband_onset_eV": null, "reflectance_percent": {"450 nm": 17, "550 nm": 29, "633 nm": 51, "650 nm": 55}, "permittivity_at_633_nm": {"ε1": 1.2, "ε2": 1.8}, "dip_in_reflectance": {"wavelength_nm": 470, "reflectance_percent": 16}, "interband_ε2": {"0.5 eV": 2.3, "0.75 eV": 0.76, "1 eV": 0.49, "1.25 eV": 0.66, "1.5 eV": 0.86, "2 eV": 1.5, "3 eV": 2.0, "5 eV": 12}, "colour_CIELAB": {"L*": 63, "a*": 16, "b*": 24, "C*": 29}, "sunlight_absorbed_by_an_opaque_piece_percent": 48, "daylight_through_a_10_nm_film_percent": 68, "width_of_hyperbolic_range_eV": 1.75, "absorption_of_a_small_sphere_in_water_um2_per_um3": {"400 to 700 nm": 25, "700 to 1350 nm": 4.0}, "mean_interband_ε2_from_800_to_2500_nm": 0.82}, "structure": {"origin_choice": 2, "cell": {"a": 4.048, "c": 8.239}, "sites": [["Ho", "2c", 0.25, 0.25, 0.2731], ["Se", "2a", 0.75, 0.25, 0], ["Se", "2c", 0.25, 0.25, 0.6303]], "relaxed_in": "r²SCAN", "starting_structure": "a calculated one from the Materials Project"}, "ground_state": {"method": "r²SCAN", "program": "our DFT code", "energy_above_hull_meV_per_atom": 49, "magnetic_order_without_4f_moments": "none"}, "notes_on_the_results": {"notes": ["A reflectance is a flat surface's at normal incidence, and the colour is that of its mirror reflection in daylight. They and ε are means over polarisations. The film is free-standing, and the sunlight is AM1.5G. The sphere is far smaller than the wavelength, and a value for a range is a mean over photon energy. The dip is the lowest clear local minimum from 390 to 750 nm, and its place is only rough.", "The crystal is so anisotropic that the film is calculated from the whole tensor of ε, and not from its mean. The film's value is the daylight that passes through flat grains which are much wider than the wavelength, averaged over all their orientations, for unpolarised light that falls face on. A single crystal 10 nm thick would pass 61 to 78%, depending on its orientation. A film whose grains are far smaller than its thickness would pass 68%, by Bruggeman's effective medium. We haven't tested either model of the grains against a measured film, and grains of a size between them can give a value outside both.", "The free electrons' plasma energy is 5.48 eV (6.7 across c and 0.3 along c). The plasmon is given for light polarised across c, where the crystal conducts best. That polarisation's ε₁ first rises through zero at 2.35 eV, but with an ε₂ of 2.2 that is too damped to count as a plasmon. With such a loss a zero counts only if its width is under a fifth of its energy, and this one's width is 0.63 eV. The lowest zero that is sharp, or has little loss, is the plasmon at 18.27 eV.", "Up to 8 eV, the mean ε₂ of the transitions between bands has a local peak of 14 at 5.4 eV. For light polarised across c, the ε₂ of the transitions between bands is already over 1 at 0.3 eV, the lowest energy that is looked at, so no onset is given. But it falls under 1 higher up. Counting only energies below 5 eV, it stays there longest from 0.80 eV, and that stretch ends at 1.45 eV. A clear window, in which it stays under 1 just above the plasmon, is looked for only where the plasmon lies under 5 eV.", "At 633 nm, by axis, ε is −3.4 + 2.3i across c and 10 + 0.92i along c. Depending on the polarisation, it reflects 63% across c and 28% along c, a contrast of 35 points.", "Between 0.5 and 5 eV, a small sphere of it in water absorbs with its most prominent peak at 1.95 eV, where its cross-section for each volume is 62 μm² per μm³ and ε is −3.5 + 2.3i for the polarisation that absorbs most. The sphere's plasmon needs ε₁ near −3.5 and a small ε₂.", "From 0.3 eV, the lowest energy that is looked at, to 2.05 eV the crystal is hyperbolic: ε₁ is negative for one polarisation and positive for another, and in both larger in size than ε₂. The loss matters least at 1.07 eV, where ε is −32 + 4.3i across c and 9.4 + 0.20i along c. Its upper end is set by the negative ε₁, and just beyond it ε is −2.3 + 2.4i across c.", "The remaining notes are on the crystal's structure and ground state.", "Another structure of this formula, one built by analogy with a form of PmSe₂, in space group P2_1/c, lies 17 meV per atom below the crystal."]}, "run_times": {"this_property": ["Our DFT code, r²SCAN single point with independent-particle optics (6 atoms, 432 k-points, 49 empty bands): 15 min on 4 vCPUs (AMD EPYC)."]}}